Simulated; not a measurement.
{"formula": "TlCuI2Br6", "space_group": "P-1", "property": "magnetic ground state among collinear orders", "method": {"name": "r²SCAN+rVV10", "program": "dft", "known_error": "On insulators without a U in our tests, it told rightly whether a magnet has a net moment or is an antiferromagnet in 124 of 135, missed measured ordered moments by 0.4 μB on average, and gave an order to 9 of 22 that really have none. Its competing phases and elements may have used any of our builds. Put on one zero, their energies agreed within 0.13 meV per atom in nine of ten, but about one magnetic run in fifty ended in another state."}, "notes": ["The moments are spins alone, and a site's is that within a sphere whose radius is about 0.4 of its atom's shortest bond.", "A label such as Br1 counts that element's sites, in the structure's order.", "The values with spin–orbit coupling rest on a further run, with no atom moved and the spins started along c. All the others leave it out.", "Without a U, the gap in r²SCAN+rVV10 of a compound with moments on an open d shell can be several times too narrow."], "caution": "Some of these results are doubtful; see the notes after them.", "values": {"magnetic_order": "antiferromagnetic", "kind_of_order_is_decided_in_this_method": true, "net_moment_μB_per_formula_unit": 0.0, "site_moments_μB": {"Tl": [0.1, -0.1], "Cu": [0.38, -0.38], "I": [0.03, -0.03], "Br1": [0.06, -0.06], "Br3": [0.03, -0.03]}, "with_spin_orbit": {"sizes_of_spin_moments_μB": {"Cu": 0.37}}, "without_it_on_the_same_k_points": {"sizes_of_spin_moments_μB": {"Cu": 0.38}}, "list_of_orders": [{"order": "the ground state's order (spins opposed in all of the Cu–Cu pairs at 6.19 Å, none at 7.36 Å and all at 8.04 Å)", "energy_meV_per_magnetic_atom": -13.7}, {"order": "parallel spins", "energy_meV_per_magnetic_atom": 0}, {"order": "spins opposed in none of the Cu–Cu pairs at 6.19 Å, all at 7.36 Å and none at 8.04 Å", "energy_meV_per_magnetic_atom": 2.4}, {"order": "spins opposed in half of the Cu–Cu pairs at 6.19 Å, none at 7.36 Å and none at 8.04 Å", "energy_meV_per_magnetic_atom": 3.7}]}, "structure": {"cell": {"a": 6.19, "b": 7.364, "c": 8.263, "alpha": 104.22, "beta": 114.19, "gamma": 101.53}, "sites": [["Tl", "1a", 0, 0, 0], ["Cu", "1g", 0, 0.5, 0.5], ["I", "2i", 0.3233, 0.7375, 0.1698], ["Br", "2i", 0.1128, 0.775, 0.403], ["Br", "2i", 0.1993, 0.3036, 0.3712], ["Br", "2i", 0.4901, 0.7269, 0.914]], "relaxed_in": "r²SCAN+rVV10", "starting_structure": "a calculated one from the Alexandria database"}, "ground_state": {"method": "r²SCAN+rVV10", "program": "dft", "energy_above_hull_meV_per_atom": 73}, "notes_on_the_results": {"notes": ["By their coarse meshes of k-points, the list's energies can be several meV off.", "Spins are opposed in all of the Cu–Cu pairs at 6.19 Å and in none at 7.36 Å. The spins form alternating (100) layers, 5.3 Å apart. With its spins parallel, the net moment is 0.38 μB per formula unit, which counts the spin outside the spheres too.", "This is the lowest state found from ten collinear starts. The list's distances and energies, per Cu, are from rougher runs with fewer k-points, on the structure relaxed from parallel spins. With the full k-points, and relaxed only where that promised a gain, this state lies 14.2 meV per Cu below parallel spins. Relaxing this order promised next to no gain, so its structure is the one to which the parallel start relaxed. The list leaves out further states, from +5.0 up."]}}